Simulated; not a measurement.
{"formula": "Cs6BrF5", "space_group": "C2/m", "property": "effective masses", "method": {"name": "r²SCAN+rVV10 without spin–orbit coupling or phonons, as the bare bands' conductivity masses, averaged over each edge's carriers at 300 K", "program": "The DFT code and BoltzTraP2 26.3.1", "known_error": "In our tests against HSE06 with spin–orbit coupling, r²SCAN's mean masses were 8% off for the electrons of 12 semiconductors and 13% off for the holes of nine, which were mostly too light."}, "notes": ["A carrier's mass is the harmonic mean over directions.", "The distance to the next band is the least at one k-point, among the states within 0.1 eV of the edge.", "Values are capped at 50 mₑ. A heavier mass is only rough, and the interpolation's noise can make it far too light.", "Coordinates of k are in the reciprocal axes of the conventional cell.", "The remaining notes are on the crystal's structure and ground state.", "The gap of a halide in r²SCAN+rVV10 is typically 25 to 35% too narrow, by our tests."], "structure": {"cell": {"a": 7.64, "b": 13.086, "c": 7.55, "beta": 110.1}, "sites": [["Cs", "4i", 0.2717, 0, 0.7216], ["Cs", "8j", 0.2188, 0.3133, 0.7405], ["Br", "2a", 0, 0, 0], ["F", "2d", 0, 0.5, 0.5], ["F", "4g", 0, 0.3287, 0], ["F", "4h", 0, 0.1571, 0.5]], "relaxed_in": "r²SCAN+rVV10", "starting_structure": "a calculated one from the Alexandria database"}, "values": {"electron_mass_mₑ": 0.42, "electron_masses_by_direction_mₑ": {"at 11° from [10−1]": 0.41, "along b": 0.42, "at 10° from [101]": 0.43}, "electron_density_of_states_mass_mₑ": 0.41, "effective_density_of_conduction_states_at_300_K_per_cm3": 6.7e+18, "conduction_bottom_at": "Γ", "distance_to_the_next_conduction_band_eV": 1.0, "hole_mass_mₑ": 2.1, "hole_masses_by_direction_mₑ": {"along [10−1]": 0.71, "along [101]": "over 50", "along b": "over 50"}, "hole_density_of_states_mass_mₑ": 13, "effective_density_of_valence_states_at_300_K_per_cm3": 1.2e+21, "valence_top_at": "zone-boundary point k = (0, 1, 0)", "distance_to_the_next_valence_band_eV": 0.01}, "ground_state": {"method": "r²SCAN+rVV10", "program": "dft", "energy_above_hull_meV_per_atom": 53, "magnetic_order": "none"}, "notes_on_the_results": {"notes": ["The valence band comes within 0.02 eV of its top at Γ too.", "Holes, whose edge lies at the zone-boundary point k = (0, 1, 0): 0.71 mₑ along [10−1], 170 along [101] and 500 along b, with a harmonic mean of 2.12. Their band comes within 0.02 eV of that edge at Γ, where the gap counts as direct. Their density-of-states mass, with all bands and valleys, is 13.1 mₑ. At the edge's own wavevector, the next band lies 0.13 eV lower. Among the states within 0.1 eV of the edge, that vertical distance falls to about 0.01 eV."]}, "run_times": {"this_property": ["r²SCAN+rVV10 single point with band energies, 5 runs (12 atoms, 3×3×3 k-mesh): from 10 s (bands at 55 k-points) to 31 s (bands at 264 k-points) on 16 vCPUs (Intel Xeon), summing to 1.8 min.", "r²SCAN+rVV10 single point with band energies (12 atoms, 3×3×3 k-mesh, bands at 1 k-point): 11 s on 4 vCPUs (Intel Xeon).", "BoltzTraP2, band interpolation and Boltzmann transport (12 atoms, 4 bands, 575 irreducible k-points): 6 s on 4 vCPUs (AMD EPYC).", "Together these used 29 vCPU-minutes."]}}